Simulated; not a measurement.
{"formula": "PbO2", "space_group": "P4_2/mnm", "property": "phonon spectrum", "method": {"name": "harmonic phonons by finite displacements in r²SCAN", "program": "The DFT code for the forces and phonopy 4.13 for the interpolation, with our own scripts for the force constants and sums", "known_error": "In our tests on crystals that r²SCAN makes metals without moments, the entropy at 298 K was typically 2% from the measured one and at worst 13% too low (13 crystals), the highest optical frequency at Γ, without any longitudinal shift, typically 4% and at worst 14% (14), and the zone's boundary wasn't tested."}, "notes": ["The force constants are from frozen waves at 7 distinct wavevectors, on a superlattice that is at least 12 Å across.", "The electrons are smeared by 0.15 eV, which weakens any anomaly that comes from the Fermi surface.", "The sums over the modes are given whether or not the crystal survives to each temperature, and leave out anharmonicity, thermal expansion and the electrons' part.", "The k-points can move a metal's low modes far: in our tests a denser mesh raised one by half in one metal, and made a large imaginary one real in another.", "An instability that the Fermi surface causes between the calculated wavevectors could be missed, as could a weak one to a uniform strain.", "The Debye temperature is that of a Debye spectrum with the same mean frequency, and can lie far from the usual one, which rests on the sound waves.", "Wavevectors q are in the reciprocal axes of the conventional cell.", "The vibrations are calculated without spin–orbit coupling, which can shift them with such heavy atoms."], "caution": "Some of these results are doubtful; see the notes after them.", "structure": {"cell": {"a": 4.987, "c": 3.403}, "sites": [["Pb", "2a", 0, 0, 0], ["O", "4f", 0.3073, 0.3073, 0]], "relaxed_in": "r²SCAN", "starting_structure": "a calculated one from the Open Quantum Materials Database"}, "values": {"has_imaginary_modes": false, "highest_frequency_cm-1": 642, "optical_frequencies_at_gamma_cm-1": [35, 91, 148, 148, 184, 184, 279, 371, 371, 381, 472, 495, 495, 510, 639], "frequencies_at_zone_boundary_cm-1": {"M": [45, 45, 74, 74, 154, 154, 165, 165, 245, 245, 374, 374, 431, 431, 499, 499, 627, 627], "A": [51, 51, 132, 132, 152, 152, 186, 186, 200, 200, 435, 435, 476, 476, 476, 476, 606, 606], "X": [67, 67, 105, 105, 124, 124, 149, 149, 248, 248, 359, 359, 441, 441, 483, 483, 628, 628], "Z": [68, 68, 123, 123, 183, 183, 191, 191, 192, 192, 469, 469, 477, 477, 507, 507, 590, 590], "R": [68, 68, 98, 98, 164, 164, 184, 184, 215, 215, 371, 371, 468, 468, 540, 540, 599, 599]}, "dispersion_cm-1": {"(ζ, 0, 0)": {"ζ = 0": [0, 0, 0, 35, 91, 148, 148, 184, 184, 279, 371, 371, 381, 472, 495, 495, 510, 639], "ζ = 1/8*": [11, 28, 34, 52, 91, 148, 160, 181, 186, 277, 366, 370, 390, 470, 478, 496, 536, 640], "ζ = 1/4*": [27, 61, 66, 78, 89, 147, 163, 172, 206, 272, 361, 366, 406, 464, 470, 495, 572, 642], "ζ = 3/8*": [47, 81, 91, 94, 100, 142, 154, 157, 231, 262, 359, 361, 424, 454, 474, 491, 605, 640], "ζ = 1/2": [67, 67, 105, 105, 124, 124, 149, 149, 248, 248, 359, 359, 441, 441, 483, 483, 628, 628]}, "(ζ, ζ, 0)": {"ζ = 0": [0, 0, 0, 35, 91, 148, 148, 184, 184, 279, 371, 371, 381, 472, 495, 495, 510, 639], "ζ = 1/8": [16, 26, 62, 63, 88, 150, 160, 183, 203, 275, 360, 372, 397, 468, 482, 496, 559, 639], "ζ = 1/4*": [24, 39, 87, 100, 116, 129, 160, 181, 219, 266, 359, 372, 413, 458, 470, 503, 592, 641], "ζ = 3/8*": [40, 63, 79, 80, 133, 146, 164, 175, 238, 252, 367, 373, 426, 442, 488, 501, 619, 633], "ζ = 1/2": [45, 45, 74, 74, 154, 154, 165, 165, 245, 245, 374, 374, 431, 431, 499, 499, 627, 627]}, "(0, 0, ζ)": {"ζ = 0": [0, 0, 0, 35, 91, 148, 148, 184, 184, 279, 371, 371, 381, 472, 495, 495, 510, 639], "ζ = 1/8*": [35, 35, 64, 76, 113, 146, 146, 178, 178, 272, 392, 392, 412, 476, 493, 493, 519, 635], "ζ = 1/4*": [60, 60, 109, 137, 140, 140, 153, 172, 172, 253, 429, 429, 467, 486, 488, 488, 545, 624], "ζ = 3/8*": [68, 68, 128, 128, 152, 177, 178, 178, 183, 225, 456, 456, 483, 483, 497, 501, 571, 608], "ζ = 1/2": [68, 68, 123, 123, 183, 183, 191, 191, 192, 192, 469, 469, 477, 477, 507, 507, 590, 590]}}, "density_of_states": {"bin_width_cm-1": 40, "percent_of_modes": [1, 10, 10, 13, 13, 6, 2, 0, 0, 7, 7, 8, 8, 4, 3, 8, 0]}, "mean_frequency_cm-1": 296, "mean_frequency_by_element_cm-1": {"Pb": 131, "O": 379}, "debye_temperature_of_the_mean_frequency_K": 568, "widest_gap_cm-1": 80, "branch_groups": [{"branches": 10, "range_cm-1": [0, 279], "kinetic_energy_percent": {"Pb": 58, "O": 42}}, {"branches": 8, "range_cm-1": [359, 642], "kinetic_energy_percent": {"O": 98}}], "zero_point_energy_meV_per_atom": 55.1, "vibrational_free_energy_meV_per_atom": {"50 K": 55, "100 K": 52, "200 K": 39, "298 K": 17, "600 K": -88, "1000 K": -283}, "vibrational_entropy_J_per_K_mol_atoms": {"50 K": 2.7, "100 K": 8.0, "200 K": 17.4, "298 K": 24.9, "600 K": 40.5, "1000 K": 52.8}, "isochoric_heat_capacity_J_per_K_mol_atoms": {"50 K": 5.0, "100 K": 10.5, "200 K": 17.0, "298 K": 20.4, "600 K": 23.6, "1000 K": 24.4}, "isochoric_specific_heat_at_298_K_J_per_g_K": 0.255, "mean_on_site_force_constant_N_per_m": {"Pb": 293, "O": 162}, "rms_displacement_along_one_axis_at_298_K_Å": null, "rms_displacement_along_one_axis_at_0_K_Å": null, "rms_displacement_by_axis_at_298_K_Å": null}, "measured": ["The measured heat capacity is 20.39 J/(K·mol of atoms), at 298 K (assessed by Robie and Hemingway, U.S. Geological Survey Bulletin 2131, 1995).", "The measured standard entropy is 23.93 J/(K·mol of atoms), at 298 K (assessed by Robie and Hemingway, U.S. Geological Survey Bulletin 2131, 1995).", "The measured highest Raman-active phonon that isn't an LO mode is 653 cm⁻¹, by Raman spectroscopy (Burgio et al., Analyst, 2001).", "A measured heat capacity is at constant pressure, and so tends to lie above one at constant volume. It also includes any share of the spins and of the conduction electrons.", "A measured entropy includes any share of the spins and of the conduction electrons, and what expansion adds, which a value at a fixed volume leaves out.", "A measured frequency includes anharmonicity, which a harmonic one leaves out, and a mode that the measurement doesn't see can lie higher.", "Measured: heat capacity 64.6 J/(mol K) (β, tetragonal, 298 K).", "Measured: heat capacity 64.64 J/(mol K) (298 K).", "Measured: standard entropy 68.6 J/(mol K) (tetragonal, 298 K).", "Measured: standard entropy 69 J/(mol K), or 23 J/(K·mol of atoms) (298 K).", "Measured: standard entropy 68.6 J/(mol K), or 22.9 J/(K·mol of atoms) (298.15 K)."], "ground_state": {"method": "r²SCAN", "program": "dft", "energy_above_hull_meV_per_atom": 0, "magnetic_order": "none"}, "notes_on_the_results": {"notes": ["No mode is imaginary at the wavevectors that were calculated. Between them the interpolation dips to 9i cm⁻¹ in a few modes, which is probably its own error. Calculated directly at q = (1/8, 1/8, 0), where it gave 5i, the lowest mode is 16 cm⁻¹.", "The zone's boundary is listed only where a wave doubles the cell. The softest mode there has 94% of its kinetic energy on Pb, and moves the atoms mostly perpendicular to c. Pb moves furthest.", "The displacements are unsettled and may be far off, and the sums at 50 to 200 K are less sure than the rest, since they rest on the longest waves, which the interpolation makes too soft.", "It's calculated as a metal, without LO–TO splitting, so if the real crystal has a gap, the top of each band of modes may be too low.", "The dispersion's lines are in the reciprocal axes of the conventional cell, and run from Γ up to the wave that doubles the primitive cell. A point with * is interpolated, which is least sure for the lowest branches, and can make a real mode imaginary. Here the interpolation may well make the lowest modes too soft.", "The remaining notes are on the crystal's structure and ground state.", "The crystal's relaxation began in space group Pnnm with 6 atoms in the primitive cell, and ended within 0.03 Å of the higher symmetry of space group P4_2/mnm.", "The ground state's bands, in r²SCAN, touch or overlap only slightly, and that functional can close a real gap."]}, "run_times": {"this_property": ["r²SCAN single point (6 atoms, 1,024 k-points): 12 s on 4 vCPUs (AMD EPYC).", "r²SCAN single point, 26 runs: from 11 s (6 atoms, 1,024 k-points) to 2.5 min (48 atoms, 128 k-points) on 16 vCPUs, summing to 18 min.", "phonopy, phonon spectrum and thermal properties from given force constants (6 atoms): 3 s on 4 vCPUs (AMD EPYC).", "phonopy, phonon density of states from given force constants (6 atoms): 2 s on 4 vCPUs (AMD EPYC).", "phonopy, phonon dispersion from given force constants (6 atoms): 2 s on 4 vCPUs (AMD EPYC).", "Together these used 4.8 vCPU-hours."]}}